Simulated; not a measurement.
{"formula": "Sr4Ta3VO12", "space_group": "Im-3m", "property": "magnetic ordering temperature, exchange couplings and magnons", "method": {"name": "r²SCAN linear response, with a classical Monte Carlo", "program": "The DFT code and UppASD 6.0.2"}, "notes": ["The spins are turned slightly, with all the electrons free to relax, and the energy is mapped on E = −Σ J e·e over pairs of unit vectors, so a positive J favours parallel spins.", "The response leaves out the U with which the crystal was relaxed.", "The Curie–Weiss temperature is much rougher than an ordering temperature, and can have the wrong sign where couplings compete.", "A coupling's neighbours are the number of such pairs that an atom of its first site has, on average.", "The values leave out spin–orbit coupling.", "The remaining notes are on the crystal's structure and ground state.", "r²SCAN+U can choose the wrong magnetic order, or give one to a crystal that really has none."], "caution": "Some of these results are doubtful; see the notes after them.", "values": {"curie_temperature_K": 327, "mean_field_temperature_K": 408, "curie_weiss_temperature_K": 408, "model_keeps_the_order": true, "magnon_bandwidth_meV": 179, "mean_spins_with_what_they_induce_μB": {"V": 2.0}, "chief_couplings": [{"pair": "V–V", "distance_Å": 6.95, "neighbours": 8, "J_meV": 1.2}, {"pair": "V–V", "distance_Å": 8.03, "neighbours": 6, "J_meV": 14.2}, {"pair": "V–V", "distance_Å": 11.36, "neighbours": 12, "J_meV": 1.3}, {"pair": "V–V", "distance_Å": 16.06, "neighbours": 6, "J_meV": -0.9}]}, "structure": {"cell": {"a": 8.031}, "sites": [["Sr", "8c", 0.25, 0.25, 0.25], ["Ta", "6b", 0, 0.5, 0.5], ["V", "2a", 0, 0, 0], ["O", "12d", 0.25, 0, 0.5], ["O", "12e", 0.2564, 0, 0]], "relaxed_in": "r²SCAN+U (U = 1 eV on V)", "starting_structure": "a calculated one from the Alexandria database"}, "ground_state": {"method": "r²SCAN+U", "program": "dft", "energy_above_hull_meV_per_atom": 35, "magnetic_order": "ferromagnetic"}, "notes_on_the_results": {"notes": ["An oxide or a halide without a gap is often a false metal, whose couplings can be far from the real crystal's.", "In this calculation it is a metal.", "All of one atom's couplings add up to: V +105 meV. The model fades them out between 12 and 24 Å, and each sum is of the faded ones, though the chief couplings are given whole.", "In the model this order is stable against every small turn, so no spiral, canting or other order lies lower.", "The magnons are from linear spin-wave theory without anisotropy, and the stiffness D of ħω = Dq² is 1120 meV Å². That is an exchange stiffness A of 3.5 pJ/m. But the long waves depend too much on distant couplings for that to be given as a value. The higher magnons would be broadened by the electrons' spin flips.", "The response is on a k-mesh of 343 points, with a smearing of 0.1 eV.", "A metal's distant couplings converge slowly. In our test on 142 metals of up to 16 atoms, by the force theorem, a k-mesh 1.5 times as fine, with the couplings faded out by 36 Å, changed the mean-field temperature by a median 1%. It changed those stiffnesses and magnon speeds that we would give as values by a median 3%, and one in ten by over 14%, and it reversed the order's stability against small turns in 9 of the metals.", "The remaining notes are on the crystal's structure and ground state.", "The crystal comes out as a metal with its U, which suits insulators: a U favours moments, and an order of charges or orbitals that would open a gap can be missed."]}, "run_times": {"this_property": ["r²SCAN single point (20 atoms, 4×4×4 k-mesh, spin-polarised, light settings): 96 s on 4 vCPUs (AMD EPYC).", "r²SCAN single point with exchange couplings (20 atoms, 7×7×7 k-mesh, spin-polarised): 9.8 min on 8 vCPUs (Intel Xeon).", "UppASD, classical Heisenberg Monte Carlo temperature scan with the model's ground state and spin waves (1 spin and 114 couplings per cell, supercells of some thousands of spins): 2.3 min on 2 vCPUs (AMD EPYC).", "Together these used 90 vCPU-minutes."]}}